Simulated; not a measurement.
{"formula": "Cs2KGaI4", "space_group": "P2/m", "property": "refractive index and optical absorption", "method": {"name": "r²SCAN+rVV10 by independent particles, moved to HSE06's gap, without excitons, local fields, phonons or spin–orbit coupling", "program": "dft", "known_error": "In our tests on 54 crystals with direct gaps over 1.2 eV, it missed the refractive index measured below the gap by 3% on average, while Abbe numbers were about a quarter too high, and absorption near the edge was often only half the measured."}, "notes": ["If p, d or f levels of I form a band edge, spin–orbit coupling mixes them, which can shrink the spread between polarisations.", "The onsets share the error of HSE06's gap. In our tests on 31 oxides and halides of Zn, Cd, Ga, In, Ge, Sn or Sb, HSE06's gap was nearly always narrower than the measured one, by 0.55 eV on average.", "Coordinates of k are in the reciprocal axes of the conventional cell.", "The remaining notes are on the crystal's structure and ground state.", "The gap of a halide in r²SCAN+rVV10 is typically 25 to 35% too narrow, by our tests."], "caution": "Some of these results are doubtful; see the notes after them.", "structure": {"cell": {"a": 8.759, "b": 5.051, "c": 8.968, "beta": 108.91}, "sites": [["Cs", "1a", 0, 0, 0], ["Cs", "1e", 0.5, 0.5, 0], ["K", "1f", 0, 0.5, 0.5], ["Ga", "1g", 0.5, 0, 0.5], ["I", "2m", 0.2478, 0, 0.7166], ["I", "2n", 0.2703, 0.5, 0.2874]], "relaxed_in": "r²SCAN+rVV10", "starting_structure": "a calculated one from the Alexandria database"}, "values": {"refractive_index_at_long_wavelengths": 1.89, "electronic_permittivity": 3.57, "refractive_index_at_589_nm": 1.96, "refractive_index_at_589_nm_by_polarisation": {"at 38° from c": 1.95, "at 19° from a": 1.96, "along b": 1.97}, "birefringence_at_long_wavelengths": 0.016, "birefringence_at_589_nm": 0.022, "abbe_number": 17, "onset_of_direct_absorption_at_1_per_μm_eV": 4.01, "onset_above_band_gap_eV": 0.22, "onset_of_direct_absorption_at_10_per_μm_eV": 4.38, "direct_absorption_at_589_nm_per_μm": 0, "efficiency_of_an_ideal_solar_cell_0.5_μm_thick_by_direct_absorption_percent": 0.0}, "ground_state": {"method": "r²SCAN+rVV10", "program": "dft", "energy_above_hull_meV_per_atom": 99, "magnetic_order": "none"}, "notes_on_the_results": {"notes": ["Every transition is moved up by 0.48 eV, which makes the least direct gap 3.97 eV, as in HSE06. The band gap in HSE06 is 3.78 eV, and without phonons nothing is absorbed between the two.", "The transition across r²SCAN+rVV10's least direct gap, at the zone-boundary point k = (0.5, 0, 0), is allowed: its Kane energy 2|p|²/m is 1.06 eV, as a mean over polarisations.", "Some polarisation reaches 1 per μm at 3.98 eV, and at 4.22 eV all of them do, a spread of 0.25 eV. The first polarisation lies at 48° from a and the last along b, 90° apart.", "Up to 11 eV, the mean ε₂, smoothed by 0.1 eV, has peaks of 5.0 at 5.0 eV, 6.9 at 5.8 eV and 4.0 at 8.1 eV.", "Spin–orbit coupling, which is left out, narrows the least direct gap by 0.11 eV, and may move the onsets by as much."]}, "run_times": {"this_property": ["HSE06 single point with band energies (8 atoms, 18 k-points, bands at 7 k-points): 9 s on 16 vCPUs (AMD EPYC).", "r²SCAN+rVV10 single point with independent-particle optics (8 atoms, 48 k-points, 116 bands, k·p interpolation between the k-points): 32 s on 4 vCPUs (AMD EPYC).", "r²SCAN+rVV10 single point with independent-particle optics (8 atoms, 48 k-points, 1 k-point for the optics, 24 empty bands): 17 s on 4 vCPUs (AMD EPYC).", "Together these used 5.7 vCPU-minutes."]}}